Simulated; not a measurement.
{"formula": "KLiI2Br6", "space_group": "P1", "property": "Bader charges", "method": {"name": "r²SCAN+rVV10, with Bader's analysis of the density", "program": "our DFT code", "known_error": "In our tests on over 100 crystals, our DFT code's and VASP's mean charges of an element differed by 0.01 e in the median, and by about 0.3 e at most, in perchlorates, where our DFT code's match a calculation with all the electrons."}, "notes": ["Sites are numbered by element in the order of the structure's list, and are given only where an element's atoms differ by 0.05 e or more.", "A Bader charge is not an oxidation state: in a salt it's usually smaller, and in an alloy it also counts how the atoms share the space.", "Our own script averages the atoms' charges, and gives any maximum of the density on a bond between two like atoms of a non-metal or metalloid to those atoms.", "Electrons between the atoms, as in an electride, count as an atom's unless the density has a maximum there.", "The values leave out spin–orbit coupling."], "caution": "The crystal's structure or ground state is in some doubt; see the notes after the results.", "values": {"mean_charges_e": {"K": 0.86, "Li": 0.91, "I": 0.52, "Br": -0.47}, "charges_of_unlike_sites_e": {"Br1": -0.4, "Br2": -0.48, "Br3": -0.48, "Br4": -0.46, "Br5": -0.48, "Br6": -0.5}, "mean_basin_volumes_Å3": {"K": 21.9, "Li": 4.2, "I": 35.6, "Br": 39.2}}, "structure": {"cell": {"a": 6.062, "b": 7.977, "c": 8.194, "alpha": 67.47, "beta": 80.54, "gamma": 67.26}, "sites": [["K", "1a", 0, 0, 0], ["Li", "1a", 0.5711, 0.4496, 0.4647], ["I", "1a", 0.3402, 0.2148, 0.2614], ["I", "1a", 0.6559, 0.7925, 0.7207], ["Br", "1a", 0.1611, 0.7848, 0.7136], ["Br", "1a", 0.1829, 0.562, 0.2991], ["Br", "1a", 0.5236, 0.8627, 0.2282], ["Br", "1a", 0.4779, 0.1463, 0.7468], ["Br", "1a", 0.818, 0.4372, 0.7002], ["Br", "1a", 0.8274, 0.2362, 0.2745]], "relaxed_in": "r²SCAN+rVV10", "starting_structure": "a calculated one from the Alexandria database"}, "ground_state": {"method": "r²SCAN+rVV10", "program": "our DFT code", "energy_above_hull_meV_per_atom": 74, "magnetic_order": "none"}, "notes_on_the_results": {"notes": ["The remaining notes are on the crystal's structure and ground state.", "The crystal's relaxation moved far from the starting structure.", "In our runs, under 1% of the halogen-rich crystals that began from a measured structure were metals without moments. So the real crystal may distort, split its valences or take moments, and have a gap, though HSE06 seldom opened one in such a metal's own structure."]}, "run_times": {"this_property": ["Our DFT code, r²SCAN+rVV10 single point with Bader charges (10 atoms, 288 k-points): 46 s on 16 vCPUs (Intel Xeon)."]}}